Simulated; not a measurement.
{"material": "amorphous Y₅₂La₄₈ oxide", "family": "amorphous high-κ oxides", "design": {"base": "Y", "second": "La", "second_percent": 48, "third": null, "third_percent": 0, "fourth": null, "fourth_percent": 0, "nitrogen": 0}, "nominal_atomic_percent": {"La": 19.2, "O": 60.0, "Y": 20.8}, "method": "One cell of this glass, which learned potentials quenched from the melt and DFT then relaxed. One cell's values scatter about the glass's. Springs kept the hot anions from pairing. So fast a quench leaves more disorder than a real glass has, and the composition may really crystallise or unmix. VASP then calculated the cells in r²SCAN+rVV10 at one k-point, without spin. A cell counts as relaxed if no force is over 0.15 eV/Å. A learned potential proposes how the ions follow a strain or a field, and directions in which it slides are pinned. That can leave one cell's modulus a fifth too high. The moduli are Voigt's averages, an upper bound. Neighbours are counted within 1.32 times the cation's usual distance to its three nearest anions, and their means are over the cations. The mean bond length averages each kind of bond's median. The formation energy is from the elements' crystals and molecules, whose runs had their own cutoff and k-meshes, with no correction. The electrons' responses are plain r²SCAN's. The spectrum is of independent electrons on a finer mesh, with the empty bands raised by HSE06's shift. Tauc's line is fitted where α is 30,000 to 200,000 per cm, and no gap is given where it ends well below the cells' lowest transitions. The index is at 633 nm, from ε∞ in a finite field, with that spectrum's dispersion.", "check_against_measurements": {"summary": "Against measurements on dense films and bulk glasses of oxides and oxynitrides, this method's mean error, and its root-mean-square error in a change, were: density 1% low and 5% (45 cases); Young's modulus 18% low and 21% (29 cases); index 1% high and 3% (34 cases); dielectric constant κ 3% low and 37% (76 cases); Tauc gap 13% low and 23% (31 cases, and 1 with no value). Over amorphous materials of all sorts, they were 1% high and 2% for 50 bond lengths, and 1% high and 13% for 53 coordination numbers. No formation energy or thermal conductivity was compared.", "properties": {"density": {"bar": "met", "least_change_taken_as_resolved": "12%"}, "Young's modulus": {"bar": "missed, with an error in a change of 21% (23% among films), against a bar of 11% and 64% for predicting no change", "least_change_taken_as_resolved": "26%"}, "refractive index": {"bar": "missed, with an error in a change of 4.1% among films, against a bar of 3.5% and 19% for predicting no change", "least_change_taken_as_resolved": "7%"}, "dielectric constant κ": {"bar": "missed, with an error in a change of 37% (45% among films), against a bar of 15% and 90% for predicting no change", "least_change_taken_as_resolved": "57%"}, "Tauc gap": {"bar": "missed, with an error in a change of 23%, against a bar of 9% and 39% for predicting no change", "least_change_taken_as_resolved": "26%"}, "mean bond length": {"bar": "missed, with an error in a change of 2.7% among films, against a bar of 2% and 22% for predicting no change", "least_change_taken_as_resolved": "4%"}, "mean coordination number": {"bar": "missed, with an error in a change of 13% (15% among films), against a bar of 10% and 69% for predicting no change", "least_change_taken_as_resolved": "17%"}}}, "known_limit": "In the comparison with measurements, five of nine films with much La or Zr had a calculated κ of 1.6 to 1.8 times the measured one, though two of LaLuO₃ had a third too little. So a rise in κ that comes from adding either may not be real.", "atoms_in_the_cell": {"La": 19, "O": 60, "Y": 21}, "density_g_per_cm3": 5.526, "youngs_modulus_gpa": 82.258, "mean_coordination": 5.95, "mean_bond_length_angstrom": 2.336, "formation_energy_ev_per_atom": -3.709, "bulk_modulus_gpa": 85.115, "shear_modulus_gpa": 30.718, "failures": [], "structure_from_the_learned_potential": {"cubic_cell_side_angstrom": 11.814, "positions_angstrom": {"La": [[4.525, 3.301, 0.883], [10.692, 10.951, 2.807], [8.385, 5.019, 0.112], [2.063, 8.188, 5.15], [9.812, 4.378, 8.935], [7.592, 1.511, 2.778], [6.778, 11.153, 5.659], [2.632, 10.075, 2.212], [9.946, 1.92, 5.805], [3.283, 6.704, 1.709], [0.247, 7.246, 9.745], [8.853, 9.608, 11.587], [0.972, 1.727, 9.12], [11.376, 7.193, 1.738], [9.904, 11.131, 8.318], [10.412, 3.628, 2.803], [5.953, 9.401, 2.518], [7.151, 1.819, 9.23], [4.299, 0.002, 10.813]], "O": [[7.366, 8.687, 10.018], [10.535, 6.448, 8.084], [5.363, 0.46, 8.622], [4.112, 3.971, 8.532], [5.625, 1.943, 11.179], [5.498, 2.537, 2.812], [0.566, 4.95, 2.186], [9.482, 6.408, 4.962], [8.657, 9.467, 7.211], [7.342, 6.769, 7.142], [8.859, 2.928, 10.463], [7.461, 3.718, 7.887], [4.78, 5.625, 0.054], [9.913, 4.087, 6.675], [11.677, 3.548, 4.708], [11.025, 10.738, 5.166], [7.352, 7.979, 1.107], [11.725, 7.85, 5.821], [10.554, 5.716, 11.288], [5.426, 5.218, 6.279], [8.62, 2.942, 1.311], [2.1, 6.383, 8.565], [6.688, 6.002, 4.103], [11.485, 2.424, 0.83], [3.755, 7.423, 6.53], [11.054, 0.313, 10.285], [4.777, 9.643, 9.889], [9.856, 1.255, 3.565], [1.684, 9.043, 9.953], [2.557, 2.306, 2.682], [4.322, 8.345, 3.723], [6.063, 11.515, 3.363], [9.446, 5.709, 2.045], [1.728, 6.223, 11.568], [8.111, 11.493, 9.945], [3.836, 4.902, 2.923], [2.389, 1.09, 7.407], [11.453, 0.864, 7.35], [1.688, 5.751, 5.345], [3.714, 0.179, 1.363], [4.689, 6.818, 9.371], [7.881, 3.2, 4.52], [4.336, 8.71, 0.864], [7.322, 8.895, 4.39], [2.474, 11.221, 4.205], [2.476, 3.251, 11.511], [9.979, 8.685, 3.141], [8.309, 0.626, 7.077], [10.312, 9.122, 9.659], [5.221, 1.04, 5.56], [11.045, 9.088, 0.47], [0.229, 3.844, 9.58], [8.965, 11.567, 1.213], [3.505, 3.391, 5.442], [2.034, 9.702, 6.973], [7.873, 5.876, 9.831], [1.522, 8.079, 2.647], [0.771, 11.236, 1.375], [2.04, 0.331, 10.75], [5.663, 9.569, 6.847]], "Y": [[9.724, 1.418, 11.732], [4.24, 2.018, 7.178], [3.23, 5.288, 10.154], [8.742, 7.684, 8.571], [5.777, 7.602, 5.643], [9.905, 8.782, 5.399], [8.26, 7.133, 3.17], [8.004, 4.956, 5.858], [11.331, 5.707, 5.988], [0.497, 4.361, 11.765], [4.094, 0.975, 3.659], [6.154, 5.368, 8.425], [0.465, 10.442, 11.02], [1.678, 1.399, 0.95], [5.634, 7.797, 11.087], [1.263, 11.461, 6.119], [5.384, 4.187, 4.295], [1.902, 4.019, 3.905], [3.298, 8.565, 8.449], [6.498, 10.244, 8.725], [3.247, 5.315, 6.829]]}}, "structure_relaxed_by_dft": {"cubic_cell_side_angstrom": 11.799, "positions_angstrom": {"La": [[4.52, 3.302, 0.876], [10.71, 10.944, 2.818], [8.341, 5.013, 0.134], [2.08, 8.194, 5.136], [9.803, 4.405, 8.94], [7.583, 1.484, 2.784], [6.747, 11.134, 5.667], [2.644, 10.063, 2.174], [9.927, 1.926, 5.802], [3.285, 6.678, 1.719], [0.248, 7.24, 9.752], [8.865, 9.585, 11.592], [0.972, 1.739, 9.107], [11.375, 7.179, 1.748], [9.88, 11.131, 8.304], [10.4, 3.621, 2.8], [5.946, 9.357, 2.515], [7.139, 1.836, 9.219], [4.303, 0.006, 10.796]], "O": [[7.369, 8.701, 10.01], [10.513, 6.481, 8.066], [5.352, 0.467, 8.587], [4.114, 3.963, 8.52], [5.621, 1.94, 11.156], [5.492, 2.52, 2.802], [0.587, 4.943, 2.189], [9.469, 6.406, 4.955], [8.617, 9.466, 7.199], [7.336, 6.762, 7.136], [8.855, 2.927, 10.442], [7.455, 3.733, 7.879], [4.784, 5.591, 0.049], [9.91, 4.09, 6.674], [11.659, 3.535, 4.705], [10.999, 10.727, 5.178], [7.364, 7.955, 1.088], [11.708, 7.846, 5.764], [10.526, 5.693, 11.263], [5.423, 5.212, 6.273], [8.588, 2.918, 1.312], [2.086, 6.363, 8.548], [6.682, 5.974, 4.093], [11.458, 2.417, 0.823], [3.756, 7.412, 6.532], [11.04, 0.323, 10.27], [4.793, 9.635, 9.889], [9.847, 1.233, 3.568], [1.696, 9.032, 9.938], [2.516, 2.272, 2.708], [4.33, 8.296, 3.72], [6.023, 11.471, 3.353], [9.435, 5.695, 2.053], [1.723, 6.211, 11.562], [8.106, 11.506, 9.967], [3.838, 4.868, 2.916], [2.382, 1.115, 7.38], [11.43, 0.875, 7.348], [1.69, 5.75, 5.33], [3.707, 0.207, 1.351], [4.672, 6.812, 9.357], [7.888, 3.184, 4.52], [4.348, 8.676, 0.852], [7.322, 8.873, 4.402], [2.448, 11.175, 4.194], [2.459, 3.245, 11.498], [9.955, 8.693, 3.123], [8.266, 0.624, 7.08], [10.311, 9.13, 9.625], [5.217, 1.069, 5.535], [11.078, 9.013, 0.412], [0.24, 3.858, 9.566], [8.957, 11.531, 1.224], [3.495, 3.399, 5.444], [2.038, 9.709, 6.965], [7.809, 5.903, 9.855], [1.529, 8.082, 2.643], [0.774, 11.213, 1.347], [2.045, 0.331, 10.722], [5.637, 9.548, 6.857]], "Y": [[9.69, 1.405, 11.71], [4.245, 2.022, 7.172], [3.212, 5.273, 10.132], [8.72, 7.695, 8.561], [5.769, 7.584, 5.636], [9.875, 8.779, 5.383], [8.253, 7.117, 3.173], [7.995, 4.944, 5.859], [11.324, 5.716, 5.99], [0.489, 4.354, 11.756], [4.082, 0.962, 3.646], [6.137, 5.374, 8.416], [0.472, 10.435, 10.98], [1.675, 1.397, 0.946], [5.657, 7.766, 11.067], [1.266, 11.464, 6.112], [5.382, 4.16, 4.299], [1.896, 4.004, 3.908], [3.309, 8.569, 8.438], [6.498, 10.249, 8.719], [3.236, 5.314, 6.821]]}}, "run_times": ["melt and quench on the learned potential PET-MAD-S 1.6 (with VASP's single points, to correct its pressure), 5 runs (100 atoms): 6,234 to 11,310 s each on 4 vCPUs (AMD EPYC).", "r²SCAN+rVV10 relaxation in VASP, 5 runs (100 atoms): 369 to 3,017 s each on 16 vCPUs (AMD EPYC, Intel Xeon).", "r²SCAN response to a field in VASP, 3 runs (100 atoms): 2,576 to 6,967 s each on 16 vCPUs (AMD EPYC, Intel Xeon).", "r²SCAN+rVV10 force constants in VASP, 3 runs (100 atoms): 806 to 1,224 s each on 16 vCPUs (AMD EPYC).", "r²SCAN+rVV10 elastic constants in VASP, 5 runs (100 atoms): 1,011 to 5,429 s each on 16 vCPUs (AMD EPYC, Intel Xeon).", "HSE06 levels in VASP, 3 runs (100 atoms): 414 to 664 s each on 16 vCPUs (AMD EPYC, Intel Xeon).", "r²SCAN optical spectrum in VASP, 3 runs (100 atoms): 1,437 to 1,788 s each on 16 vCPUs (AMD EPYC, Intel Xeon).", "melt and quench on the learned potential PET-MAD-S 1.6 (with VASP's single points, to correct its pressure), with no result as it passed its time limit: 39,604 s on 4 vCPUs (AMD EPYC)."]}